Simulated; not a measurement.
{"formula": "Ti2N", "space_group": "P4_2/mnm", "property": "core-level shift in X-ray photoemission", "of": {"line": "N 1s", "reference": "TiN, in space group 225"}, "method": {"name": "r²SCAN without spin–orbit coupling, with a core electron lifted to the Fermi level on one atom in a supercell of 48 atoms, and the valence electrons relaxed (ΔSCF). Our own script subtracts the reference crystal's result", "program": "VASP 6.6.1", "known_error": "In our tests on 43 lines of metals it missed the measured shifts by 0.3 eV on average, and Pd's and Pt's in intermetallics were about 0.6 too high."}, "notes": ["A positive shift is a higher binding energy than the reference's. The initial-state part is from the level's depth in the ground state, and the screening part is positive where the hole is screened less well than in the reference. Satellites, vibrations and surfaces are left out.", "The level's depth is from the crystal's own cell, and the screening part from two runs of the supercell with the same settings, with the hole and without. There the hole's atom is a species of its own, and the others may have softer PAW files.", "The reference was calculated at its measured structure."], "structure": {"cell": {"a": 4.935, "c": 3.022}, "sites": [["Ti", "4f", 0.2968, 0.2968, 0], ["N", "2a", 0, 0, 0]], "relaxed_in": "r²SCAN", "starting_structure": "a measured one from the Crystallography Open Database"}, "values": {"binding_energy_from_the_fermi_level_eV": 397.08, "binding_energy_shift_eV": -0.09, "initial_state_part_eV": -0.2, "screening_part_eV": 0.11, "counted_from": "the Fermi level", "reference_counted_from": "the Fermi level"}, "ground_state": {"method": "r²SCAN", "program": "our DFT code", "energy_above_hull_meV_per_atom": 0, "magnetic_order": "none"}, "run_times": {"this_property": ["VASP, r²SCAN ground state with its core levels, 2 runs: 46 s (2 atoms, 22×22×22 k-mesh) and 63 s (6 atoms, 1,100 k-points) on 16 vCPUs.", "VASP, r²SCAN ΔSCF core-level binding energy from a ground state and a core-hole run, 2 runs: 6.1 min (54 atoms, 4×4×4 k-mesh) and 9.1 min (48 atoms, 75 k-points) on 16 vCPUs (AMD EPYC).", "Together these used 4.6 vCPU-hours.", "Its runs, timed or not, include those on its reference."]}}